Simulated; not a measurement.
{"formula": "Na2Bi2PaSe6", "space_group": "C2/m", "property": "orbital make-up of the electronic states", "method": {"name": "r²SCAN+rVV10, with Löwdin's projections of the states", "program": "our DFT code", "known_error": "In our tests on 61 crystals, our DFT code and VASP agreed within 0.05 eV on a centre and 1 point on a share nine times in ten, but another choice of orbitals often changes a share by 10 to 60% of itself, and typically moves a centre by 0.1 eV, or by 0.3 for an early metal's d and 0.7 for a metal's p."}, "notes": ["Our DFT code projects the states on free atoms' orbitals, made orthogonal by Löwdin's method, and our own script averages over energy, so counts and shares are approximate.", "A shell's centre is the mean energy of the middle 80% of its filled states, over all its element's atoms, and its marks are the means around their 10% and 90% points. Its count includes its share of the bonds, so a formally empty shell has one too.", "Energies are from the valence-band top, and states are counted down to −12 eV, or −17 for Bi 6s, Bi 6p, Pa 6d and Se 4p. A shell may have gaps between its marks, so its centre is a mean and needn't be a level. Weight in a distant band can pull a mark far out, and the centre too.", "In reality the 5f states of Pa are much changed by spin–orbit coupling and by correlation, which are left out, so their figures are only a rough guide.", "The shares of the highest filled and the lowest empty state are means over any states that are degenerate with them. Those within 0.3 eV can differ, since a flatter band nearby can outweigh that state.", "The rest of the states lies in shells that aren't named, such as most elements' outer s, or in no orbital, as between the atoms. Most metals' empty p shells aren't projected on, so their neighbours' counts and shares take in part of that weight.", "The d shell of Pa is wide enough to take in part of the neighbours' states, so its weight in the filled states can be too high.", "These states are calculated without spin–orbit coupling, which would split Bi 6p and Se 4p, and could mix or swap the make-up of the band edges.", "The remaining notes are on the crystal's structure and ground state.", "Few compounds of Pa have been made, so a missing competing phase is likelier than usual.", "A partly filled 5f shell has several states in r²SCAN, and a calculation can end in one that is up to 0.1 eV per atom above the lowest, with another gap and another ranking of the magnetic orders.", "r²SCAN puts the filled 5f levels of protactinium too high and the empty ones too low, so the real gap may be much wider than r²SCAN's.", "The ground state's two gaps alone don't show whether spin–orbit coupling has inverted the bands.", "With spin–orbit coupling a gap in r²SCAN+rVV10 is usually too narrow, unless the bands are inverted, so it needn't be nearer the real one than the gap without.", "r²SCAN+rVV10 can choose the wrong magnetic order, or give one to a crystal that really has none."], "caution": "The crystal's structure or ground state is in some doubt; see the notes after the results.", "structure": {"cell": {"a": 7.274, "b": 12.524, "c": 7.332, "beta": 109.99}, "sites": [["Na", "4g", 0, 0.1708, 0], ["Bi", "4h", 0, 0.3319, 0.5], ["Pa", "2c", 0, 0, 0.5], ["Se", "4i", 0.2402, 0, 0.2623], ["Se", "8j", 0.2447, 0.1647, 0.7377]], "relaxed_in": "r²SCAN+rVV10", "starting_structure": "a calculated one from the Alexandria database"}, "values": {"filled_shells": {"Bi 6s": {"electrons_per_atom": 2.0, "centre_eV": -11.18, "lower_mark_eV": -14.4, "upper_mark_eV": -4.1}, "Bi 6p": {"electrons_per_atom": 2.2, "centre_eV": null, "lower_mark_eV": null, "upper_mark_eV": -3.4}, "Pa 6d": {"electrons_per_atom": 2.4, "centre_eV": null, "lower_mark_eV": null, "upper_mark_eV": -2.2}, "Pa 5f": {"electrons_per_atom": 1.8, "centre_eV": -0.98, "lower_mark_eV": -3.0, "upper_mark_eV": 0.0}, "Se 4p": {"electrons_per_atom": 4.6, "centre_eV": -3.11, "lower_mark_eV": -4.9, "upper_mark_eV": -2.0}}, "shares_within_0.3_eV_of_the_valence_band_top_percent": {"Pa 5f": 98, "Se 4p": 1}, "shares_within_0.3_eV_of_the_conduction_band_bottom_percent": {"Pa 5f": 42, "Bi 6p": 32, "Se 4p": 15, "Pa 6d": 1, "the rest": 9}, "shares_of_the_highest_filled_state_percent": {"Pa 5f": 99, "Se 4p": 1}, "shares_of_the_lowest_empty_state_percent": {"Bi 6p": 43, "Pa 5f": 26, "Se 4p": 22, "the rest": 9}, "other_spins_edge_below_the_valence_band_top_eV": 1.38, "other_spins_edge_above_the_conduction_band_bottom_eV": 0.02, "top_and_bottom_have_opposite_spins": false}, "ground_state": {"method": "r²SCAN+rVV10", "program": "our DFT code", "energy_above_hull_meV_per_atom": 16, "magnetic_order": "ferromagnetic", "kind_of_order_is_decided_in_this_method": false}, "notes_on_the_results": {"notes": ["Part of Bi 6p lies far down, among the s bands, which pull its lower mark down to −11.4 eV, and can pull its centre too, which comes out at −5.00 eV, so neither is given as a value.", "Part of Pa 6d lies far down, among the s bands, which pull its lower mark down to −13.6 eV, and can pull its centre too, which comes out at −5.05 eV, so neither is given as a value.", "The remaining notes are on the crystal's structure and ground state.", "The ground state's moments on protactinium are the spins alone, without the orbital moments that spin–orbit coupling brings. The real moments on protactinium, and their order, may be quite different, or they may vanish.", "The magnetic order is undecided, since the lowest states are too close to rank with confidence. The spins lie 7.2 Å or more apart and hardly couple, so they would be paramagnetic at all but the lowest temperatures."]}, "run_times": {"this_property": ["Our DFT code, r²SCAN+rVV10 single point with density of states (11 atoms, 5×5×5 k-mesh, 648-point k-mesh for the density of states, spin-polarised): 2.8 min on 16 vCPUs (Intel Xeon)."]}}